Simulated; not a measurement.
{"formula": "Hf2Ni2Cu3", "space_group": "C2/m", "property": "electric field gradients and quadrupole couplings", "method": {"name": "r²SCAN", "program": "our DFT code", "known_error": "In our tests on 74 crystals, 83 quadrupole couplings of various elements lay typically 10% from the measured ones, and within 25% four times in five, though small ones can be far off."}, "notes": ["The gradients are for atoms at rest. Vzz is the tensor's principal value of largest size. A coupling is the size of eQVzz/h, for the isotope's tabulated quadrupole moment Q (Stone, IAEA, INDC(NDS)-0833, 2021). A site's number counts its element's sites in the structure's order.", "Spin–orbit coupling is left out, which can move the gradients at and beside Hf. In our tests it moved some heavy elements' by next to nothing, and Bi's in Bi₂Se₃ by over half.", "The gradient at Ni is less sure than the known error says. In our repeats of gradients over 0.3 × 10²¹ V/m² that passed our other checks, our DFT code's and VASP's sizes differed by over a quarter at 17 of 48 sites of Ni and 12 of 44 of Ir, against 4% of all others."], "caution": "Some of these results are doubtful; see the notes after them.", "values": {"sites": {"Hf": {"Vzz_1e21_V_per_m2": -7.3, "asymmetry": 0.37, "isotope": "177Hf", "quadrupole_coupling_size_MHz": 595, "highest_NQR_line_MHz": 126}, "Ni": {"Vzz_1e21_V_per_m2": 4.13, "asymmetry": 0.23, "isotope": "61Ni", "quadrupole_coupling_size_MHz": 16.2, "highest_NQR_line_MHz": 8.15}, "Cu1": {"Vzz_1e21_V_per_m2": 5.71, "asymmetry": 0.02, "Vzz_axis": "at 82° to its shortest bond (to Ni)", "isotope": "63Cu", "quadrupole_coupling_size_MHz": 30.4, "highest_NQR_line_MHz": 15.2}, "Cu2": {"Vzz_1e21_V_per_m2": -2.08, "asymmetry": 0.32, "Vzz_axis": "towards a neighbouring Cu", "isotope": "63Cu", "quadrupole_coupling_size_MHz": 11.1, "highest_NQR_line_MHz": 5.63}}}, "structure": {"cell": {"a": 8.622, "b": 3.891, "c": 6.283, "beta": 111.59}, "sites": [["Hf", "4i", 0.3601, 0, 0.2317], ["Ni", "4i", 0.3519, 0, 0.8087], ["Cu", "2a", 0, 0, 0], ["Cu", "4i", 0.1249, 0, 0.4357]], "relaxed_in": "r²SCAN", "starting_structure": "a calculated one from the Alexandria database"}, "ground_state": {"method": "r²SCAN", "program": "our DFT code", "energy_above_hull_meV_per_atom": 46, "magnetic_order": "none"}, "notes_on_the_results": {"notes": ["By Löwdin's projections, Cu1's d orbitals hold 9.70 electrons, and dxy + dx²−y² − (dxz + dyz)/2 − dz² is −0.01, with z along the axis of Vzz; Cu2's d orbitals hold 9.68 electrons, and dxy + dx²−y² − (dxz + dyz)/2 − dz² is 0.00, with z along the axis of Vzz. These counts move charge from anions to cations, so they compare only between sites with like neighbours, and to about 0.03 electron. A positive imbalance makes Vzz more positive, but uneven p orbitals, which aren't counted, often outweigh it.", "At Hf and Ni, a coarser mesh of k-points may change the gradient by up to a quarter, or by 0.04 × 10²¹ V/m² where it is small."]}, "run_times": {"this_property": ["Our DFT code, r²SCAN single point with electric field gradients, 2 runs (7 atoms): 62 s (1,920 k-points) and 92 s (4,200 k-points) on 16 vCPUs (Intel Xeon).", "Our DFT code, r²SCAN single point (7 atoms, 972 k-points): 34 s on 16 vCPUs (Intel Xeon).", "Together these used 50 vCPU-minutes."]}}